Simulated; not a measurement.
{"molecule": "Ru(MeCp)(NH2)", "what": "How amido(methylcyclopentadienyl)ruthenium ionises, takes up an electron and breaks into ions, in the gas", "formula": "C6H9NRu", "ligands": {"MeCp": "methylcyclopentadienyl", "NH2": "amido"}, "about": "Each species is calculated as one molecule in vacuum, in its lowest form found. Molecules are chosen to fill series, and some have never been made.", "series": ["The ions of Ru(NH2)X, in the gas", "The ions of Ru(MeCp)X, in the gas", "The ions of Ru(MeCp)₂₋ₙ(NH2)ₙ, in the gas", "Ions by the loss of X from Ru(NH2)X, in the gas", "Ions by the loss of MeCp from Ru(MeCp)X, in the gas", "Ions by the loss of NH2 from Ru(NH2)X, in the gas", "Ions by the loss of X from Ru(MeCp)X, in the gas"], "method": {"program": "PySCF 2.15.1, with density fitting. Our own code converges most of its orbitals, by direct minimisation, moves the atoms, and does some of its sums in a faster order.", "structures": "Relaxed in ωB97X-D3(BJ) and def2-TZVP (def2-SVP on C and H past 12 atoms), with core potentials beyond Kr, and with diffuse s and p functions for an anion. Differences of its forces gave the harmonic vibrations. Hirshfeld's charges and spins rest on spherical, spin-restricted Hartree–Fock atoms in their ground configurations, with fractional fillings.", "search": "A neutral's shapes, conformers and spins were searched with the learned potential OrbMol-v2, and then with DFT. Each ion was relaxed in its likely spins, first in def2-SVP, from the neutral's structure, from forms that the potential proposed and, with up to 8 atoms, from stretched and bent ones. It's the lowest form that any start reached, even if its bonds changed. Other isomers weren't searched for, and may lie lower.", "energies": "Differences of single points on those structures, with all electrons and scalar relativity (X2C), in x2c-TZVPPall with diffuse s, p and d functions (on H, x2c-TZVPall with a diffuse s). Each electronic state is the lowest found in ωB97X-D3(BJ), and the other methods start from it. Open shells are unrestricted, and so is a singlet where that was found to lower it. The main method is ωB97M-V, whose VV10 term is added after convergence, and B2GP-PLYP is a double hybrid. Each species has the spin that is lowest in ωB97M-V, unless all three other functionals put another lower. PBE0, and r²SCAN more so, tend to spread a hole or an extra electron too widely, which makes such ions too stable. An anion counts only if it holds its electron, in ωB97M-V and at its own structure, since the energy of one that doesn't depends on the basis.", "CCSD(T)": "On BHandHLYP's determinant of the same state, in x2c-QZVPPall with diffuse s to f functions (on H, x2c-TZVPPall with diffuse s and p). The empty orbitals are cut to the natural ones with fillings over about 10⁻⁴, and MP2 adds the rest. The valence is correlated, with the outer core of groups 1 to 12 and the filled d shell of groups 13 and 14. It isn't extrapolated to a complete basis.", "shared_terms": "Every method's value includes the same spin–orbit shift, from two-component X2C with Boettger's screening, in a split-valence basis, with 30% exact and 70% non-collinear Slater exchange, whose spin part is scaled where a transition metal's spin would otherwise change. In tests that scaling itself lowered a state by up to 0.14 eV (2% of an ionisation energy), and which states had it isn't recorded. The shift can also miss much of a degenerate level's lowering, which matters most in small radicals of heavy metals. Adiabatic values and thresholds are for 0 K, with the same unscaled zero-point energies. Vertical ones have none. An affinity is positive where the anion lies below the neutral.", "neutrals_whose_search_was_refined_in_PBE0-D3(BJ)_in_dft": ["Ru(MeCp)(NH2)", "MeCp", "Ru(MeCp)", "NH2"]}, "checks_against_measurements": ["On 24 measured vertical ionisation energies of transition metals' compounds (d⁰ and d¹⁰ halides and oxides, metallocenes and two carbonyls), ωB97M-V is off by a mean of 0.22 eV (2.3%), which passes the limit of 5% that was set beforehand, as do its trends. It had no case like this one, so this counts as unchecked.", "On 23 measured adiabatic ionisation energies of transition metals' compounds (small oxides, carbonyls, Cp compounds and three monofluorides), ωB97M-V is off by a mean of 0.22 eV (2.9%), which passes the limit of 5% that was set beforehand, as do its trends. It had no case like this one, so this counts as unchecked.", "On 36 measured adiabatic electron affinities of transition metals' compounds (mostly oxides and carbonyls, with only two halides), ωB97M-V is off by a mean of 0.20 eV (9.8%), which passes the limit of 12% that was set beforehand, as do its trends. It had no case like this one, so this counts as unchecked.", "On 14 measured vertical detachment energies (two thirds of them of metal halides' closed-shell anions), ωB97M-V is off by a mean of 0.13 eV (2.7%), but that is too few to judge. It gave no value for 1 more. Its mean signed error is -2.0%, and its largest is 0.22 eV. Its differences between related molecules are 17% off, and 5 of the 5 that are clearly not zero have the right sign. The other methods' mean errors are PBE0-D3(BJ) 11.1% on 14, r²SCAN-D4 15.0% on 14, B2GP-PLYP-D3(BJ) 5.4% on 14, CCSD(T) 1.2% on 14.", "On 16 measured thresholds of dissociative ionisation (of halomethanes, three hydrides and three carbonyls), ωB97M-V is off by a mean of 0.25 eV (2.1%), which passes the limit of 3% that was set beforehand, as do its trends. It had no case like this one, so this counts as unchecked.", "Vertical affinities and the other thresholds have no check of their own."], "check_of_the_search": "120 of these molecules, of up to 25 atoms, were drawn at random and calculated again from other starts, with twice the search. Of 63 main-group ones, 59 kept their ionisation energies and adiabatic affinity within 0.05 eV (about 0.5% of an ionisation energy), and in 1 a value changed by over 0.2 eV or only one search found the ion. Of 57 with a transition metal, 54 kept their ionisation energies and adiabatic affinity within 0.05 eV (about 0.5% of an ionisation energy), and in none a value changed by over 0.2 eV or only one search found the ion.", "check_in_a_second_code": "Psi4 1.11 repeated ωB97M-V's single points for 56 small molecules drawn at random, from its own first guess and with no search for the electronic state. Of 99 adiabatic ionisation energies and affinities, 88 agree within 0.02 eV (about 0.2% of an ionisation energy, or 1% of an affinity), and 9 differ by over 0.1 eV. In 8 of those Psi4's total energies are the higher, as they would be if it stopped in a higher state. The median difference is 0.3 meV. ", "doubts": ["Some of these results are doubtful; see the notes after them."], "ionisation": {"vertical_ionisation_energy": {"eV": {"ωB97M-V": 7.0, "PBE0-D3(BJ)": 6.89, "r²SCAN-D4": 6.82, "B2GP-PLYP-D3(BJ)": 7.01, "CCSD(T)": 7.08}, "agreement": "They agree on its sign, and span 0.26 eV (4% of ωB97M-V's).", "of_which_eV": {"spin–orbit": -0.02}}, "adiabatic_ionisation_energy": {"eV": {"ωB97M-V": 6.82, "PBE0-D3(BJ)": 6.73, "r²SCAN-D4": 6.67, "B2GP-PLYP-D3(BJ)": 6.84, "CCSD(T)": 6.93}, "agreement": "They agree on its sign, and span 0.26 eV (4% of ωB97M-V's).", "of_which_eV": {"zero-point": 0.04, "spin–orbit": -0.01}}, "the_ion's_relaxation_from_the_neutral's_structure_in_ωB97M-V_eV": -0.22, "the_orbital_that_is_emptied_in_ωB97M-V": {"percent_on": {"Ru 4d": 78, "C 2p": 12, "N 2p": 9}, "rms_radius_Å": 1.4, "without_that_electron_it_is_a": "doublet"}}, "attachment": {"adiabatic_electron_affinity": {"eV": {"ωB97M-V": 0.19, "PBE0-D3(BJ)": 0.2, "r²SCAN-D4": 0.32, "B2GP-PLYP-D3(BJ)": 0.28, "CCSD(T)": 0.31}, "agreement": "They agree on its sign, and span 0.13 eV (68% of ωB97M-V's).", "of_which_eV": {"zero-point": 0.1, "spin–orbit": 0.0}}, "anion's_vertical_detachment_energy": {"eV": {"ωB97M-V": 0.3, "PBE0-D3(BJ)": 0.36, "r²SCAN-D4": 0.46, "B2GP-PLYP-D3(BJ)": 0.45, "CCSD(T)": 0.42}, "agreement": "They agree on its sign, and span 0.16 eV (53% of ωB97M-V's).", "of_which_eV": {"spin–orbit": 0.0}}, "the_extra_electron's_orbital_in_the_relaxed_anion_in_ωB97M-V": {"percent_on": {"Ru 4d": 48, "Ru 5s": 21, "C 2p": 21, "beyond the free atoms' filled and partly filled shells": 6}, "rms_radius_Å": 2.0, "without_that_electron_it_is_a": "singlet"}, "notes": ["At the neutral's structure, Ru(MeCp)(NH2)⁻ isn't bound in these calculations, so no vertical affinity is given."]}, "breaking": {"a_threshold_is": "The least energy that an electron has to bring, for two parts at rest in their lowest forms. An ion can appear later than that, since no barrier or rate of breaking is calculated, and attachment happens only at the molecule's resonances, which aren't calculated either. A negative threshold means that the step gives out energy. To break a bond into neutrals or an ion pair, an electron usually has to excite the molecule first, which can take several eV more than the energy given. Only the breaks that are listed were calculated, and another, such as one within a ligand or the loss of H2 or HX, may need less.", "breaks": [{"parts": [{"species": "Ru(NH2)", "name": "amidoruthenium", "spins": {"Ru(NH2)": "quartet", "Ru(NH2)⁺": "quintet", "Ru(NH2)⁻": "triplet"}, "in_ωB97M-V_eV": {"adiabatic ionisation energy": 7.3, "adiabatic electron affinity": 0.73}}, {"species": "MeCp", "name": "methylcyclopentadienyl radical", "spins": {"MeCp": "doublet", "MeCp⁺": "triplet", "MeCp⁻": "singlet"}, "in_ωB97M-V_eV": {"adiabatic ionisation energy": 8.0, "adiabatic electron affinity": 1.6}}], "thresholds": [{"bond dissociation energy at 0 K": "Ru(MeCp)(NH2) → Ru(NH2) + MeCp", "eV": {"ωB97M-V": 4.38, "PBE0-D3(BJ)": 4.33, "r²SCAN-D4": 4.39, "B2GP-PLYP-D3(BJ)": 4.84, "CCSD(T)": 4.92}, "agreement": "They agree on its sign, and span 0.59 eV (13% of ωB97M-V's).", "of_which_eV": {"zero-point": -0.2, "spin–orbit": -0.05}}, {"dissociative ionisation": "e⁻ + Ru(MeCp)(NH2) → Ru(NH2)⁺ + MeCp + 2 e⁻", "eV": {"ωB97M-V": 11.68, "PBE0-D3(BJ)": 11.58, "r²SCAN-D4": 11.65, "B2GP-PLYP-D3(BJ)": 12.09, "CCSD(T)": 12.19}, "agreement": "They agree on its sign, and span 0.61 eV (5% of ωB97M-V's).", "of_which_eV": {"zero-point": -0.19, "spin–orbit": -0.02}, "dissociation_energy_of_Ru(MeCp)(NH2)⁺_into_these_in_ωB97M-V_eV": 4.86}, {"dissociative ionisation": "e⁻ + Ru(MeCp)(NH2) → Ru(NH2) + MeCp⁺ + 2 e⁻", "eV": {"ωB97M-V": 12.38, "PBE0-D3(BJ)": 12.23, "r²SCAN-D4": 12.24, "B2GP-PLYP-D3(BJ)": 12.72, "CCSD(T)": 13.0}, "agreement": "They agree on its sign, and span 0.77 eV (6% of ωB97M-V's).", "of_which_eV": {"zero-point": -0.17, "spin–orbit": -0.05}, "dissociation_energy_of_Ru(MeCp)(NH2)⁺_into_these_in_ωB97M-V_eV": 5.56}, {"dissociative attachment": "e⁻ + Ru(MeCp)(NH2) → Ru(NH2)⁻ + MeCp", "eV": {"ωB97M-V": 3.64, "PBE0-D3(BJ)": 3.61, "r²SCAN-D4": 3.56, "B2GP-PLYP-D3(BJ)": 4.15, "CCSD(T)": 4.01}, "agreement": "They agree on its sign, and span 0.59 eV (16% of ωB97M-V's).", "of_which_eV": {"zero-point": -0.21, "spin–orbit": -0.15}, "dissociation_energy_of_Ru(MeCp)(NH2)⁻_into_these_in_ωB97M-V_eV": 3.83}, {"dissociative attachment": "e⁻ + Ru(MeCp)(NH2) → Ru(NH2) + MeCp⁻", "eV": {"ωB97M-V": 2.78, "PBE0-D3(BJ)": 2.78, "r²SCAN-D4": 2.89, "B2GP-PLYP-D3(BJ)": 3.18, "CCSD(T)": 3.26}, "agreement": "They agree on its sign, and span 0.48 eV (17% of ωB97M-V's).", "of_which_eV": {"zero-point": -0.22, "spin–orbit": -0.05}, "dissociation_energy_of_Ru(MeCp)(NH2)⁻_into_these_in_ωB97M-V_eV": 2.97}, {"ion pair": "e⁻ + Ru(MeCp)(NH2) → Ru(NH2)⁺ + MeCp⁻ + e⁻", "eV": {"ωB97M-V": 10.08, "PBE0-D3(BJ)": 10.03, "r²SCAN-D4": 10.15, "B2GP-PLYP-D3(BJ)": 10.43, "CCSD(T)": 10.53}, "agreement": "They agree on its sign, and span 0.50 eV (5% of ωB97M-V's).", "of_which_eV": {"zero-point": -0.21, "spin–orbit": -0.02}}]}, {"parts": [{"species": "Ru(MeCp)", "name": "(methylcyclopentadienyl)ruthenium", "spins": {"Ru(MeCp)": "doublet", "Ru(MeCp)⁺": "singlet", "Ru(MeCp)⁻": "triplet"}, "in_ωB97M-V_eV": {"adiabatic ionisation energy": 5.55, "adiabatic electron affinity": 0.36}}, {"species": "NH2", "name": "amino radical", "spins": {"NH2": "doublet", "NH2⁺": "triplet", "NH2⁻": "singlet"}, "in_ωB97M-V_eV": {"adiabatic ionisation energy": 11.11, "adiabatic electron affinity": 0.67}}], "thresholds": [{"bond dissociation energy at 0 K": "Ru(MeCp)(NH2) → Ru(MeCp) + NH2", "eV": {"ωB97M-V": 3.94, "PBE0-D3(BJ)": 3.92, "r²SCAN-D4": 4.01, "B2GP-PLYP-D3(BJ)": 4.06, "CCSD(T)": 4.16}, "agreement": "They agree on its sign, and span 0.24 eV (6% of ωB97M-V's).", "of_which_eV": {"zero-point": -0.23, "spin–orbit": -0.01}}, {"dissociative ionisation": "e⁻ + Ru(MeCp)(NH2) → Ru(MeCp)⁺ + NH2 + 2 e⁻", "eV": {"ωB97M-V": 9.5, "PBE0-D3(BJ)": 9.46, "r²SCAN-D4": 9.55, "B2GP-PLYP-D3(BJ)": 9.48, "CCSD(T)": 9.65}, "agreement": "They agree on its sign, and span 0.19 eV (2% of ωB97M-V's).", "of_which_eV": {"zero-point": -0.15, "spin–orbit": 0.0}, "dissociation_energy_of_Ru(MeCp)(NH2)⁺_into_these_in_ωB97M-V_eV": 2.67}, {"dissociative ionisation": "e⁻ + Ru(MeCp)(NH2) → Ru(MeCp) + NH2⁺ + 2 e⁻", "eV": {"ωB97M-V": 15.05, "PBE0-D3(BJ)": 15.02, "r²SCAN-D4": 15.09, "B2GP-PLYP-D3(BJ)": 15.15, "CCSD(T)": 15.29}, "agreement": "They agree on its sign, and span 0.27 eV (2% of ωB97M-V's).", "of_which_eV": {"zero-point": -0.3, "spin–orbit": -0.01}, "dissociation_energy_of_Ru(MeCp)(NH2)⁺_into_these_in_ωB97M-V_eV": 8.23}, {"dissociative attachment": "e⁻ + Ru(MeCp)(NH2) → Ru(MeCp)⁻ + NH2", "eV": {"ωB97M-V": 3.58, "PBE0-D3(BJ)": 3.42, "r²SCAN-D4": 3.37, "B2GP-PLYP-D3(BJ)": 3.57, "CCSD(T)": 3.53}, "agreement": "They agree on its sign, and span 0.21 eV (6% of ωB97M-V's).", "of_which_eV": {"zero-point": -0.26, "spin–orbit": -0.02}, "dissociation_energy_of_Ru(MeCp)(NH2)⁻_into_these_in_ωB97M-V_eV": 3.77}, {"dissociative attachment": "e⁻ + Ru(MeCp)(NH2) → Ru(MeCp) + NH2⁻", "eV": {"ωB97M-V": 3.27, "PBE0-D3(BJ)": 3.38, "r²SCAN-D4": 3.48, "B2GP-PLYP-D3(BJ)": 3.42, "CCSD(T)": 3.44}, "agreement": "They agree on its sign, and span 0.21 eV (6% of ωB97M-V's).", "of_which_eV": {"zero-point": -0.25, "spin–orbit": -0.01}, "dissociation_energy_of_Ru(MeCp)(NH2)⁻_into_these_in_ωB97M-V_eV": 3.46}, {"ion pair": "e⁻ + Ru(MeCp)(NH2) → Ru(MeCp)⁺ + NH2⁻ + e⁻", "eV": {"ωB97M-V": 8.83, "PBE0-D3(BJ)": 8.92, "r²SCAN-D4": 9.02, "B2GP-PLYP-D3(BJ)": 8.84, "CCSD(T)": 8.93}, "agreement": "They agree on its sign, and span 0.19 eV (2% of ωB97M-V's).", "of_which_eV": {"zero-point": -0.16, "spin–orbit": 0.0}}]}], "notes": ["In ωB97M-V the lowest dissociative ionisation here is e⁻ + Ru(MeCp)(NH2) → Ru(MeCp)⁺ + NH2 + 2 e⁻, at 9.50 eV. It's the lowest in the other methods too.", "In ωB97M-V the lowest dissociative attachment here is e⁻ + Ru(MeCp)(NH2) → Ru(NH2) + MeCp⁻, at 2.78 eV. It's the lowest in the other methods too."]}, "structures": [{"species": "Ru(MeCp)(NH2)", "spin": "singlet", "in_ωB97X-D3(BJ)": {"parts": [{"part": "Ru", "count": 1, "Hirshfeld_charge_e": 0.33}, {"part": "MeCp", "count": 1, "distances_Å": {"Ru–C": [2.068, 2.097, 2.1, 2.175, 2.178]}, "Hirshfeld_charge_e": -0.12}, {"part": "NH2", "count": 1, "distances_Å": {"Ru–N": 1.907}, "Hirshfeld_charge_e": -0.21}], "angles_degrees": {"MeCp–Ru–N": [147]}, "zero_point_energy_eV": 3.771, "atoms_Å": "Ru 0.000 0.000 0.000; C -0.103 -2.001 0.619; C 0.056 -1.900 -0.815; C -0.874 -2.440 -1.859; C 1.327 -1.249 -1.044; C 1.933 -0.977 0.224; C 1.055 -1.437 1.245; H -0.955 -2.446 1.134; H -0.619 -3.482 -2.113; H -1.913 -2.419 -1.500; H -0.815 -1.839 -2.779; H 1.758 -1.021 -2.019; H 2.885 -0.470 0.380; H 1.219 -1.345 2.319; N -1.443 1.006 -0.735; H -2.163 0.783 -1.409; H -1.569 1.968 -0.428"}}, {"species": "Ru(MeCp)(NH2)⁺", "spin": "doublet", "⟨S²⟩_in_ωB97M-V": 0.76, "spins_relaxed": ["doublet", "quartet"], "starts_relaxed": {"by the learned potential": 32, "by DFT": 4}, "in_ωB97X-D3(BJ)": {"parts": [{"part": "Ru", "count": 1, "Hirshfeld_charge_e": 0.6, "Hirshfeld_spin": 0.8}, {"part": "MeCp", "count": 1, "distances_Å": {"Ru–C": [2.093, 2.12, 2.12, 2.273, 2.273]}, "Hirshfeld_charge_e": 0.39, "Hirshfeld_spin": 0.04}, {"part": "NH2", "count": 1, "distances_Å": {"Ru–N": 1.857}, "Hirshfeld_charge_e": 0.0, "Hirshfeld_spin": 0.16}], "angles_degrees": {"MeCp–Ru–N": [137]}, "zero_point_energy_eV": 3.809, "atoms_Å": "Ru 0.000 0.000 0.000; C -0.122 -2.035 0.583; C 0.009 -1.912 -0.853; C -0.955 -2.398 -1.887; C 1.291 -1.284 -1.086; C 1.961 -1.135 0.179; C 1.105 -1.590 1.191; H -0.976 -2.464 1.109; H -0.709 -3.440 -2.147; H -1.987 -2.381 -1.510; H -0.889 -1.799 -2.807; H 1.710 -1.038 -2.063; H 2.940 -0.677 0.329; H 1.302 -1.547 2.263; N -1.445 0.763 -0.882; H -2.039 0.332 -1.581; H -1.753 1.719 -0.709"}}, {"species": "Ru(MeCp)(NH2)⁻", "spin": "doublet", "⟨S²⟩_in_ωB97M-V": 0.76, "spins_relaxed": ["doublet", "quartet"], "electronic_energies_of_other_low_spins_over_this_one_eV": {"quartet": {"ωB97M-V": 0.51, "PBE0-D3(BJ)": 0.6, "r²SCAN-D4": 0.7, "B2GP-PLYP-D3(BJ)": 0.85}}, "starts_relaxed": {"by the learned potential": 52, "by DFT": 6}, "in_ωB97X-D3(BJ)": {"parts": [{"part": "Ru", "count": 1, "Hirshfeld_charge_e": 0.05, "Hirshfeld_spin": 0.82}, {"part": "MeCp", "count": 1, "distances_Å": {"Ru–C": [2.125, 2.151, 2.162, 2.174, 2.223]}, "Hirshfeld_charge_e": -0.68, "Hirshfeld_spin": 0.14}, {"part": "NH2", "count": 1, "distances_Å": {"Ru–N": 1.974}, "Hirshfeld_charge_e": -0.37, "Hirshfeld_spin": 0.05}], "angles_degrees": {"MeCp–Ru–N": [154]}, "zero_point_energy_eV": 3.67, "atoms_Å": "Ru 0.000 0.000 0.000; C -1.803 -0.172 -1.181; C -0.859 -1.215 -1.517; C -0.282 -1.449 -2.885; C -0.701 -2.076 -0.376; C -1.415 -1.460 0.703; C -2.141 -0.319 0.199; H -2.184 0.584 -1.869; H -0.949 -2.072 -3.511; H -0.122 -0.489 -3.403; H 0.694 -1.955 -2.814; H -0.099 -2.986 -0.331; H -1.465 -1.831 1.728; H -2.825 0.309 0.772; N 1.897 0.348 0.419; H 2.270 1.280 0.555; H 2.660 -0.313 0.497"}}], "notes_on_the_results": {"doubts": ["ωB97M-V is 0.62 eV from CCSD(T) for e⁻ + Ru(MeCp)(NH2) → Ru(NH2) + MeCp⁺ + 2 e⁻ (and over 0.35 eV for 5 more thresholds), so the main value is unsure.", "CCSD(T) is unsure, since its triples move it by 0.85 eV for e⁻ + Ru(MeCp)(NH2) → Ru(NH2)⁺ + MeCp + 2 e⁻ (and over 0.6 eV for 3 more thresholds).", "The methods disagree on the spin of Ru(NH2)⁻: the quintet is lower in B2GP-PLYP-D3(BJ), by up to 0.04 eV. The relaxed Ru(NH2)⁻ is taken as the triplet in every method.", "In ωB97M-V, Ru(NH2)⁻ is a mixture of spins (⟨S²⟩ is 2.43, against 2.00 for a pure triplet), and no energy is corrected for that.", "The methods disagree on the spin of MeCp⁺: the singlet is lower in ωB97M-V, by up to 0.04 eV. The relaxed MeCp⁺ is taken as the triplet in every method.", "The methods disagree on the spin of Ru(MeCp)⁻: the quintet is lower in ωB97M-V, by up to 0.05 eV. The relaxed Ru(MeCp)⁻ is taken as the triplet in every method."]}, "run_times": ["ωB97X-D3(BJ) relaxations of a neutral species, with its vibrations, and its single points in four functionals and with spin–orbit coupling, and its ions at that structure, its Hartree–Fock orbitals and its dipole in small fields, in PySCF, 2 runs (14 to 17 atoms): 1,156 to 1,453 s each on 8 vCPUs (AMD EPYC).", "CCSD(T) in a quadruple-zeta basis, in PySCF, 11 runs (14 to 17 atoms): 531 to 10,598 s each on 32 vCPUs (AMD EPYC, Intel Xeon).", "search over the ions' shapes, conformers and spins, with the learned potential OrbMol-v2, 5 runs (3 to 17 atoms): 16 to 186 s each on 4 vCPUs (AMD EPYC).", "ωB97X-D3(BJ) relaxations of a cation, with its vibrations, and its single points in four functionals and with spin–orbit coupling, in PySCF, 2 runs (14 to 17 atoms): 474 to 1,218 s each on 8 vCPUs (AMD EPYC).", "ωB97X-D3(BJ) relaxations of an anion, with its vibrations, and its single points in four functionals and with spin–orbit coupling, in PySCF, 2 runs (14 to 17 atoms): 1,745 to 2,629 s each on 8 vCPUs (AMD EPYC, Intel Xeon).", "search over shapes, conformers and spins, with the learned potential OrbMol-v2 (4 atoms): 19 s on 4 vCPUs (AMD EPYC).", "ωB97X-D3(BJ) relaxations of a neutral species, with its vibrations, and its single points in four functionals and with spin–orbit coupling, and its ions at that structure, its Hartree–Fock orbitals and its dipole in small fields, in PySCF, 3 runs (3 to 13 atoms): 36 to 669 s each on 4 vCPUs (AMD EPYC).", "CCSD(T) in a quadruple-zeta basis, in PySCF, 9 runs (4 to 13 atoms): 108 to 767 s each on 8 vCPUs (AMD EPYC, Intel Xeon).", "ωB97X-D3(BJ) relaxations of a cation, with its vibrations, and its single points in four functionals and with spin–orbit coupling, in PySCF, 3 runs (3 to 13 atoms): 22 to 481 s each on 4 vCPUs (AMD EPYC, Intel Xeon).", "ωB97X-D3(BJ) relaxations of an anion, with its vibrations, and its single points in four functionals and with spin–orbit coupling, in PySCF, 3 runs (3 to 13 atoms): 26 to 534 s each on 4 vCPUs (AMD EPYC, Intel Xeon).", "CCSD(T) in a quadruple-zeta basis, in PySCF, 3 runs (3 atoms): 9 to 10 s each on 4 vCPUs (AMD EPYC)."]}